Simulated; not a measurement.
{"formula": "Fe3Rh3Pd2", "space_group": "Immm", "property": "orbital make-up of the electronic states", "method": {"name": "r²SCAN, with Löwdin's projections of the states", "program": "our DFT code", "known_error": "In our tests on 61 crystals, our DFT code and VASP agreed within 0.05 eV on a centre and 1 point on a share nine times in ten, but another choice of orbitals often changes a share by 10 to 60% of itself, and typically moves a centre by 0.1 eV, or by 0.3 for an early metal's d and 0.7 for a metal's p."}, "notes": ["Our DFT code projects the states on free atoms' orbitals, made orthogonal by Löwdin's method, and our own script averages over energy, so counts and shares are approximate.", "A shell's centre is the mean energy of the middle 80% of its filled states, over all its element's atoms, and its marks are the means around their 10% and 90% points. Its count includes its share of the bonds, so a formally empty shell has one too.", "Energies are from the Fermi level, and states are counted down to −12 eV. A shell may have gaps between its marks, so its centre is a mean and needn't be a level. Weight in a distant band can pull a mark far out, and the centre too.", "Densities of states are of both spins, and are converged to about 5%, except beside narrow peaks and in dips. Those at the Fermi level are averaged over about 0.1 eV, so beside a steep edge they take in its tail.", "The rest of the states lies in shells that aren't named, such as most elements' outer s, or in no orbital, as between the atoms. Most metals' empty p shells aren't projected on, so their neighbours' counts and shares take in part of that weight.", "The remaining notes are on the crystal's structure and ground state.", "r²SCAN puts the magnetic metals Cr, Fe and Co too low in energy beside many of their compounds, so one that has been made can seem unstable, most of all where that element is among its competing phases.", "r²SCAN can give a metal moments that are too large, or that the real one lacks, and can choose the wrong order."], "caution": "The crystal's structure or ground state is in some doubt; see the notes after the results.", "values": {"filled_shells": {"Fe 3d": {"electrons_per_atom": 6.4, "centre_eV": -4.05, "lower_mark_eV": -5.8, "upper_mark_eV": -1.7}, "Rh 4d": {"electrons_per_atom": 8.4, "centre_eV": -3.0, "lower_mark_eV": -5.4, "upper_mark_eV": -1.2}, "Pd 4d": {"electrons_per_atom": 9.3, "centre_eV": -3.2, "lower_mark_eV": -5.2, "upper_mark_eV": -1.1}}, "states_at_the_fermi_level_per_eV_per_atom": 0.56, "mean_states_per_eV_per_atom_in_ranges_from_the_fermi_level": {"−1.5 to 0 eV": 0.83, "−0.3 to 0 eV": 0.42, "0 to 0.3 eV": 0.8, "0 to 1.5 eV": 1.1}, "shares_at_the_fermi_level_percent": {"Fe 3d": 41, "Pd 4d": 20, "Rh 4d": 20, "the rest": 19}, "states_at_the_fermi_level_per_eV_per_atom_of_its_element": {"Fe 3d": 0.62, "Rh 4d": 0.29, "Pd 4d": 0.45}}, "structure": {"cell": {"a": 3.07, "b": 4.261, "c": 17.002}, "sites": [["Fe", "2a", 0, 0, 0], ["Fe", "4j", 0.5, 0, 0.3779], ["Rh", "2c", 0.5, 0.5, 0], ["Rh", "4j", 0.5, 0, 0.1207], ["Pd", "4i", 0, 0, 0.2625]], "relaxed_in": "r²SCAN", "starting_structure": "a calculated one from the Alexandria database"}, "ground_state": {"method": "r²SCAN", "program": "our DFT code", "energy_above_hull_meV_per_atom": 50, "magnetic_order": "ferromagnetic"}, "notes_on_the_results": {"notes": ["Within 1.5 eV of the Fermi level the density of states, per eV and atom and averaged over about 0.1 eV, is highest (1.56) at −1.40 eV. Within 1.5 eV of the Fermi level it is lowest (0.35) at −0.50 eV.", "The remaining notes are on the crystal's structure and ground state.", "The crystal's relaxation moved far from the starting structure.", "The ground state leaves out spin–orbit coupling, which is strong on Rh, and can change or remove the moments, and with them the order and any gap."]}, "run_times": {"this_property": ["Our DFT code, r²SCAN single point with density of states (8 atoms, 12×12×12 k-mesh, 22×22×22 k-mesh for the density of states, spin-polarised): 3.7 min on 16 vCPUs (Intel Xeon)."]}}